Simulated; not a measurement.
{"formula": "Ti5Sb", "space_group": "P-62m", "property": "magnetic ground state among collinear orders", "method": {"name": "r²SCAN", "program": "dft", "known_error": "On metals with no moment on V to Ni or in an f shell in our tests, it told rightly whether a magnet has a net moment or is an antiferromagnet in 4 of 7, gave moments to 7 of 18 that have no magnetic order, and made weak magnets' moments several times too large. Its competing phases and elements may have used any of our builds. Put on one zero, their energies agreed within 0.13 meV per atom in nine of ten, but about one magnetic run in fifty ended in another state."}, "notes": ["The moments are spins alone, and a site's is that within a sphere whose radius is about 0.4 of its atom's shortest bond.", "A label such as Ti1 counts that element's sites, in the structure's order.", "The values with spin–orbit coupling rest on a further run, with no atom moved and the spins started along c. All the others leave it out.", "The polarisation is averaged over about 0.1 eV, and is negative since it favours the spin of the negative moments."], "caution": "Some of these results are doubtful; see the notes after them.", "structure": {"cell": {"a": 5.07, "c": 4.773}, "sites": [["Ti", "2c", "1/3", "2/3", 0], ["Ti", "3g", 0.3192, 0, 0.5], ["Sb", "1a", 0, 0, 0]], "relaxed_in": "r²SCAN", "starting_structure": "a calculated one from the Open Quantum Materials Database"}, "values": {"magnetic_order": "ferrimagnetic", "kind_of_order_is_decided_in_this_method": true, "net_moment_μB_per_formula_unit": 0.04, "magnetisation_T": 0.004, "site_moments_μB": {"Ti1": 0.42, "Ti2": -0.25}, "spin_polarisation_at_fermi_level_percent": -9, "with_spin_orbit": {"sizes_of_spin_moments_μB": {"Ti": {"from": 0.2, "to": 0.35}}, "net_spin_moment_μB_per_formula_unit": 0.1}, "without_it_on_the_same_k_points": {"sizes_of_spin_moments_μB": {"Ti": {"from": 0.2, "to": 0.35}}, "net_spin_moment_μB_per_formula_unit": 0.1}, "list_of_orders": [{"order": "the ground state's order (spins opposed in none of the Ti1–Ti1 pairs at 2.93 Å and all of the Ti1–Ti2 pairs at 2.95 Å)", "energy_meV_per_magnetic_atom": 0}, {"order": "spins opposed in 2/3 of the Ti1–Ti1 pairs at 2.93 Å and half of the Ti1–Ti2 pairs at 2.95 Å (0.2 μB on only 4/5 of the Ti)", "energy_meV_per_magnetic_atom": 4.3}, {"order": "no moments", "energy_meV_per_magnetic_atom": 5.0}]}, "ground_state": {"method": "r²SCAN", "program": "dft", "energy_above_hull_meV_per_atom": 92}, "notes_on_the_results": {"notes": ["By their coarse meshes of k-points, the list's energies can be several meV off.", "Another structure of this formula, one from Alexandria in space group Cmmm, lies 65 meV per atom below the crystal.", "Spins are parallel out to 2.93 Å, and opposed in all of the Ti1–Ti2 pairs at 2.95 Å and in none of the Ti2–Ti2 pairs at 2.99 Å. DFT often gives a metal weak moments that the real one lacks, so this one's may not be real.", "This is the lowest state found from 11 collinear starts. The list's distances and energies, per Ti, are from rougher runs with fewer k-points, on the structure relaxed from parallel spins. Some spins of a parallel start turned over by themselves, so there is no relaxed parallel state to compare with."]}}